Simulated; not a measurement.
{"series": "Knocking Ge, kicked with any ligands of its own, off rutile GeO₂, along the normal", "what_changes": "the face and its ending, and with them the slab", "about": "These values are gathered from the members' own records, and the series may have further members that aren't given here. A pair of members is compared in the methods that have both. The methods disagree on it if two put it in opposite orders, each by more than any stated margin, and it's otherwise too close to tell if one is within that margin. Signs are counted likewise. A percentage is null where the mean size is within the margin. Agreement between methods doesn't show that they're right.", "quantities": [{"quantity": "the least kick that takes it off, in eV", "methods_and_checks": ["Molecular dynamics in r²SCAN in VASP, on few k-points, with each threshold found to within 3%. Where surfaces are compared, each has one site, chosen for its few bonds to the host, and beside a foreign atom if any is. It needn't be the easiest site. A group's atoms all get the same velocity, and the threshold for a recoil of just one of them could be quite different. A sample was searched again in other functionals. Three thresholds in r²SCAN were checked against electron-beam damage. A threshold's largest part is the energy to free an atom, which was checked by 24 elements' cohesive energies, without zero-point or spin–orbit terms. In r²SCAN those are a mean of 0.36 eV (6%) off, and the differences between elements 0.51 eV (25%), of which 94% have the right sign. The three thresholds meet the marks that were set beforehand, and those differences miss theirs, of 20%. Neither check has a surface of this sort, so it's unchecked."], "members": [{"member": "bare rutile GeO₂(110): Ge from atom 114, with 5 bonds to O", "r²SCAN": 15.4}, {"member": "fluorinated rutile GeO₂(110), with 5.6 terminal F and 5.6 bridging F per nm²: Ge from atom 120, with 6 bonds to F and O", "note": "GeF₂ leaves.", "r²SCAN": 16.7}]}, {"quantity": "the frozen removal energy, in eV", "methods_and_checks": ["In VASP, on few k-points. The energy to take the kicked atoms far away with every atom frozen, theirs and the slab's, as single points on the r²SCAN structure. The slab and the free atoms are each neutral, and each the lowest that a few starting spins led to. The other methods start from r²SCAN's electronic states, and only rVV10 has long-range dispersion. Nothing relaxes, so it's more than a desorption energy. It can't be measured."], "members": [{"member": "bare rutile GeO₂(110): Ge from atom 114, with 5 bonds to O", "r²SCAN": 15.12, "r²SCAN+rVV10": 15.36, "PBEsol": 14.64, "RPBE": 12.63, "HSE06": 15.85}, {"member": "fluorinated rutile GeO₂(110), with 5.6 terminal F and 5.6 bridging F per nm²: Ge from atom 120, with 6 bonds to F and O", "r²SCAN": 16.18, "r²SCAN+rVV10": 16.43, "PBEsol": 16.04, "RPBE": 13.88, "HSE06": 16.46}], "agreement": {"margin": 0.1, "all methods": {"on_each_member's_sign": {"agree": 2, "disagree": 0}, "on_each_pair's_order": {"agree": 1, "disagree": 0}}, "r²SCAN+rVV10 against r²SCAN": {"on_each_member's_sign": {"agree": 2, "disagree": 0}, "on_each_pair's_order": {"agree": 1, "disagree": 0}, "mean_difference": 0.245, "mean_absolute_difference_as_percent_of_the_mean_size": 1.6, "mean_absolute_difference_in_changes_between_members_as_percent_of_their_mean_size": 0.9}, "PBEsol against r²SCAN": {"on_each_member's_sign": {"agree": 2, "disagree": 0}, "on_each_pair's_order": {"agree": 1, "disagree": 0}, "mean_difference": -0.31, "mean_absolute_difference_as_percent_of_the_mean_size": 2.0, "mean_absolute_difference_in_changes_between_members_as_percent_of_their_mean_size": 32.1}, "RPBE against r²SCAN": {"on_each_member's_sign": {"agree": 2, "disagree": 0}, "on_each_pair's_order": {"agree": 1, "disagree": 0}, "mean_difference": -2.39, "mean_absolute_difference_as_percent_of_the_mean_size": 15.3, "mean_absolute_difference_in_changes_between_members_as_percent_of_their_mean_size": 17.9}, "HSE06 against r²SCAN": {"on_each_member's_sign": {"agree": 2, "disagree": 0}, "on_each_pair's_order": {"agree": 1, "disagree": 0}, "mean_difference": 0.505, "mean_absolute_difference_as_percent_of_the_mean_size": 3.2, "mean_absolute_difference_in_changes_between_members_as_percent_of_their_mean_size": 42.5}}}]}